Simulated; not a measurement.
{"formula": "Bi2Te2S", "space_group": "R-3m", "property": "Seebeck coefficient against doping and temperature", "of": {"carriers": "electrons"}, "method": {"name": "Boltzmann equation at a constant relaxation time, on HSE06's bands with spin–orbit coupling, as our own script fitted them to its levels and r²SCAN's", "program": "The DFT code and BoltzTraP2 26.3.1", "known_error": "In our tests on 16 doped crystals with gaps under 1 eV in r²SCAN, it missed 66 measured coefficients by 20 μV/K in the median, and nine in ten by under 70. Our checks add no k-points between the lines that a note describes, so a value can occasionally be off by several times what they show, above all where many bands cross near an edge, as in a supercell."}, "notes": ["The undoped values hang on the gap, and the coefficient above all on the assumption that electrons and holes have the same relaxation time. At 300 K they hold only for a perfect crystal, since a real one's defects can outnumber so few carriers.", "Each mass is that of one parabolic band with as many electrons and the same conductivity or Seebeck coefficient. Those are of the electrons alone, and count the undoped crystal's own among them.", "While one sign of carrier conducts, the coefficient depends on how the relaxation time changes with energy, and not on its length. The second set of values has scattering in proportion to the density of states, which in doped crystals missed measurements by more, nearly always falling short, and sometimes had the wrong sign.", "The highest power factor is sought among the dopings of 10¹⁷ to 10²¹ per cm³ that give the coefficient the carriers' own sign, and leave the Fermi level within 0.5 eV of the gap.", "Doping only moves the Fermi level in the static crystal's bands, which is crude at 10²¹ per cm³. Phonon drag and polarons are left out, and whether the crystal can be so doped or so heated isn't calculated.", "The remaining notes are on the crystal's structure and ground state.", "The ground state's two gaps alone don't show whether spin–orbit coupling has inverted the bands.", "Without spin–orbit coupling, the gap in r²SCAN+rVV10 of a compound of Pb, Bi or Po can be far wider than the real one, as it is in PbTe and Bi₂Te₃.", "With spin–orbit coupling a gap in r²SCAN+rVV10 is usually too narrow, unless the bands are inverted, so it needn't be nearer the real one than the gap without."], "caution": "Some of these results are doubtful; see the notes after them.", "structure": {"cell": {"a": 4.256, "c": 30.54}, "sites": [["Bi", "6c", 0, 0, 0.3901], ["Te", "6c", 0, 0, 0.2185], ["S", "3a", 0, 0, 0]], "relaxed_in": "r²SCAN+rVV10", "starting_structure": "a measured one from the Crystallography Open Database"}, "values": {"net_doping_per_cm3": [1e+18, 1e+19, 1e+20, 1e+21], "seebeck_coefficient_microvolt_per_K": {"300 K": [-249, -102, -40, null], "600 K": [-127, -173, -74, null], "900 K": [-59, -127, -107, null]}, "seebeck_coefficient_with_scattering_by_density_of_states_microvolt_per_K": {"300 K": [-188, -44, -12, null], "600 K": [-181, -99, -19, null], "900 K": [-135, -116, -33, null]}, "seebeck_coefficient_by_axis_microvolt_per_K": {"a": {"300 K": [-250, -102, -41, null], "600 K": [-144, -176, -74, null], "900 K": [-82, -140, -105, null]}, "c": {"300 K": [-237, -94, 2, null], "600 K": [119, -117, -62, null], "900 K": [216, 94, -149, null]}}, "conductivity_over_relaxation_time_1e18_per_ohm_m_s": {"300 K": [0.25, 2.1, 12, null], "600 K": [0.65, 1.9, 12, null], "900 K": [2.0, 2.5, 11, null]}, "conductivity_over_relaxation_time_by_axis_1e18_per_ohm_m_s": {"a": {"300 K": [0.36, 3.0, 18, null], "600 K": [0.91, 2.7, 17, null], "900 K": [2.8, 3.6, 16, null]}, "c": {"300 K": [0.037, 0.29, 0.79, null], "600 K": [0.13, 0.24, 0.87, null], "900 K": [0.47, 0.42, 1.0, null]}}, "undoped_seebeck_coefficient_microvolt_per_K": {"300 K": -184, "600 K": -79, "900 K": -48}, "undoped_seebeck_coefficient_with_scattering_by_density_of_states_microvolt_per_K": {"300 K": -342, "600 K": -189, "900 K": -137}, "undoped_seebeck_coefficient_by_axis_microvolt_per_K": {"a": {"300 K": -210, "600 K": -102, "900 K": -72}, "c": {"300 K": 126, "600 K": 188, "900 K": 228}}, "undoped_conductivity_over_relaxation_time_1e18_per_ohm_m_s": {"300 K": 0.032, "600 K": 0.58, "900 K": 2.0}, "undoped_conductivity_over_relaxation_time_by_axis_1e18_per_ohm_m_s": {"a": {"300 K": 0.045, "600 K": 0.8, "900 K": 2.7}, "c": {"300 K": 0.0076, "600 K": 0.14, "900 K": 0.48}}, "undoped_carriers_of_each_sign_per_cm3": {"300 K": 9.6e+16, "600 K": 2.1e+18, "900 K": 9.2e+18}, "fermi_level_above_the_conduction_band_bottom_eV": {"300 K": [0.0, 0.1, 0.3, null], "600 K": [-0.03, 0.06, 0.29, null], "900 K": [0.0, 0.04, 0.26, null]}, "conductivity_mass_in_electron_masses": {"300 K": [0.11, 0.13, 0.23, null], "600 K": [0.14, 0.16, 0.25, null], "900 K": [0.19, 0.19, 0.26, null]}, "seebeck_mass_in_electron_masses": {"300 K": [0.15, 0.17, 0.29, null], "600 K": [0.18, 0.2, 0.28, null], "900 K": [0.22, 0.23, 0.28, null]}, "highest_power_factor_over_relaxation_time_1e10_W_per_m_K2_s": {"300 K": 2.2, "600 K": 7.0, "900 K": null}, "doping_at_that_power_factor_per_cm3": {"300 K": 7e+18, "600 K": 4e+19, "900 K": null}, "seebeck_coefficient_at_that_power_factor_microvolt_per_K": {"300 K": -123, "600 K": -107, "900 K": null}, "gap_of_these_bands_eV": 0.18}, "ground_state": {"method": "r²SCAN+rVV10", "program": "dft", "energy_above_hull_meV_per_atom": 0, "magnetic_order": "none"}, "notes_on_the_results": {"notes": ["The bands are r²SCAN's, corrected by a fit to HSE06's own levels at 40 k-points. Near the edges the fit misses a point that is left out of it by about 1 meV, on average.", "The bands have a gap of 0.18 eV, against a gap of 0.18 eV in r²SCAN with spin–orbit coupling.", "Within 0.3 eV of their bottom, the conduction bands have minima at Γ (one valley).", "The sums count the calculated bands' states within 1.2 eV of the band edges, with BoltzTraP2's limit on the Fermi function's argument (fd._FD_XMAX) set to 60. For the second set, our script finds the mean squared velocity at each energy in bins of 0.005 meV, on up to eight randomly shifted k-meshes.", "BoltzTraP2 interpolated the bands from 1,031 k-points that symmetry leaves distinct, and misses further points near the edges by about 1 meV. The crystal's lattice planes lie up to 10.2 Å apart, so each k-point near a band edge was put on a line of 16 across the zone, at right angles to those planes. As a check, the sums were repeated with lines of half as many, and with a Fourier series that is smoother from one line to the next, and on a coarser mesh of the interpolated bands, each time with other random shifts. That changes the given tables of Seebeck coefficients and conductivities by 1% or less, with a coefficient's size taken as at least 86 μV/K and at most 500. Any that it changes by over 5%, or doesn't give, is null, as is an axis's coefficient wherever its conductivity is. So is any mass or power factor that rests on one, or itself changes by over 10%, or whose best doping isn't settled.", "The undoped crystal's own electrons and holes change the coefficient by 10 μV/K or more up to 10¹⁹ per cm³ at 600 K and up to 10¹⁹ at 900 K, and the second set's often at heavier doping and lower temperature too. Those values hang on the gap, and on giving electrons and holes the same relaxation time.", "A null Seebeck coefficient at one doping is where the Fermi level would lie over 0.5 eV beyond the gap, which wasn't calculated.", "The values without an axis are for grains of all orientations side by side. It can conduct under 5% as well along c as it does at best, so the coefficient there is of little use, and a few carriers of the other sign can set it.", "The remaining notes are on the crystal's structure and ground state.", "Learned potentials relaxed some other structures of this formula and put them higher, and DFT didn't calculate them, so one may still be lower."]}, "run_times": {"this_property": ["r²SCAN single point, 2 runs (5 atoms): 4 s (64 k-points) and 6 s (338 k-points) on 4 vCPUs (Intel Xeon).", "r²SCAN single point with band energies, 2 runs (5 atoms, 169 k-points): 5 s (bands at 3 k-points) and 15 s (bands at 88 k-points) on 4 vCPUs (Intel Xeon).", "r²SCAN+SOC single point with band energies, 8 runs (5 atoms, 121 k-points): from 21 s (bands at 42 k-points) to 96 s (bands at 166 k-points) on 16 vCPUs, summing to 6.7 min.", "r²SCAN+SOC single point with band energies, 4 runs (5 atoms, 121 k-points): from 34 s (bands at 8 k-points) to 1.7 min (bands at 26 k-points) on 4 vCPUs (Intel Xeon), summing to 3.6 min.", "Gaussian-process model of a hybrid's correction to the bands, 3 runs: 2 s each on 4 vCPUs (AMD EPYC), summing to 6 s.", "HSE06+SOC single point with band energies, 2 runs (5 atoms, 49 k-points, light settings): 2.9 min (bands at 14 k-points) and 4.1 min (bands at 18 k-points) on 16 vCPUs (AMD EPYC).", "BoltzTraP2, band interpolation and Boltzmann transport, 4 runs (5 atoms, 6 bands): from 29 s to 80 s (both of those: 1,031 irreducible k-points) on 4 vCPUs (AMD EPYC), summing to 3.5 min.", "BoltzTraP2, band interpolation and search for valleys (5 atoms, 6 bands, 207 irreducible k-points): 14 s on 4 vCPUs (AMD EPYC).", "Together these used 4.2 vCPU-hours."]}}